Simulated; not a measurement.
{"formula": "TlCr2OsO8", "space_group": "Cmmm", "property": "Bader charges", "method": {"name": "r²SCAN+U (U = 1 eV on Cr), with Bader's analysis of the density", "program": "our DFT code", "known_error": "In our tests on over 100 crystals, our DFT code's and VASP's mean charges of an element differed by 0.01 e in the median, and by about 0.3 e at most, in perchlorates, where our DFT code's match a calculation with all the electrons."}, "notes": ["Sites are numbered by element in the order of the structure's list, and are given only where an element's atoms differ by 0.05 e or more.", "A Bader charge is not an oxidation state: in a salt it's usually smaller, and in an alloy it also counts how the atoms share the space.", "Our own script averages the atoms' charges, and gives any maximum of the density on a bond between two like atoms of a non-metal or metalloid to those atoms.", "Electrons between the atoms, as in an electride, count as an atom's unless the density has a maximum there.", "The values leave out spin–orbit coupling.", "The remaining notes are on the crystal's structure and ground state.", "r²SCAN+U can choose the wrong magnetic order, or give one to a crystal that really has none."], "caution": "The crystal's structure or ground state is in some doubt; see the notes after the results.", "structure": {"cell": {"a": 6.422, "b": 6.486, "c": 6.376}, "sites": [["Tl", "2a", 0, 0, 0], ["Cr", "4l", 0, 0.5, 0.2543], ["Os", "2d", 0, 0, 0.5], ["O", "4g", 0.3231, 0, 0], ["O", "4h", 0.2964, 0, 0.5], ["O", "8n", 0, 0.2043, 0.2899]], "relaxed_in": "r²SCAN+U (U = 1 eV on Cr)", "starting_structure": "a calculated one from the Alexandria database"}, "values": {"mean_charges_e": {"Tl": 1.71, "Cr": 1.96, "Os": 2.67, "O": -1.04}, "charges_of_unlike_sites_e": {"O1": -1.09, "O2": -1.05, "O3": -1.01}, "mean_basin_volumes_Å3": {"Tl": 14.5, "Cr": 7.9, "Os": 9.6, "O": 11.6}}, "ground_state": {"method": "r²SCAN+U", "program": "our DFT code", "energy_above_hull_meV_per_atom": 110, "magnetic_order": "antiferromagnetic"}, "notes_on_the_results": {"notes": ["The remaining notes are on the crystal's structure and ground state.", "The crystal comes out as a metal with its U, which suits insulators: a U favours moments, and an order of charges or orbitals that would open a gap can be missed."]}, "run_times": {"this_property": ["Our DFT code, r²SCAN+U single point with Bader charges (24 atoms, 384 k-points, spin-polarised): 2.4 min on 16 vCPUs (Intel Xeon)."]}}